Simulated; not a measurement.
{"formula": "Sr6Mg23", "space_group": "Fm-3m", "property": "surface energy and work function", "of": {"face": "(1 0 0)", "terminations": ["half a plane of Mg, with 4 Mg at 0.79 Å and Sr at 1.27 Å beneath it as cut", "half a plane of Mg, with Sr4Mg3 at 1.82 Å beneath it as cut"]}, "method": {"name": "r²SCAN on a slab", "program": "dft", "known_error": "In our r²SCAN tests, work functions were 0.2 eV too low on average and up to 0.7 (37 faces of 16 crystals), and five elements' mean surface energies within 21% of measurement; compounds' are untested."}, "notes": ["The surface stress is rough: in our test on one face of a metal, it went from 0.8 to 1.9 N/m with the mesh and the thickness.", "The cut leaves half of one plane on each side, and a face that ends in a whole plane can have very different values.", "The cut breaks 19.8 Mg–Mg (3.05 to 3.64 Å), 16.2 Sr–Mg (3.61 to 3.78 Å) and 3.6 Sr–Sr (4.37 Å) bonds per nm², for the two new faces together.", "The slab's two sides differ, so its energy and stress are their means, and any pair of numbers is in the order of the terminations.", "The slab is bare and stoichiometric. A learned potential (PET-OMat) chose its cut and starting positions, from which r²SCAN relaxed it, with its middle held. A reconstruction may have been missed, and no other thickness was tried."], "caution": "The crystal's structure or ground state is in some doubt; see the notes after the results.", "structure": {"cell": {"a": 14.894}, "sites": [["Sr", "24e", 0.2925, 0, 0], ["Mg", "4a", 0, 0, 0], ["Mg", "24d", 0, 0.25, 0.25], ["Mg", "32f", 0.1223, 0.1223, 0.1223], ["Mg", "32f", 0.3248, 0.3248, 0.3248]], "relaxed_in": "r²SCAN", "starting_structure": "a measured one from the Crystallography Open Database", "slab": {"atoms": 58, "thickness_A": 14.9, "surface_cell": {"a": 10.53, "b": 10.53, "gamma": 90.0}}}, "values": {"mean_surface_energy_J_per_m2": 0.73, "work_function_eV": [3.52, 3.26], "mean_tensile_surface_stress_averaged_over_directions_N_per_m": 0.2, "outer_atoms_move_out_from_slab_middle_A": [{"Mg": -0.2}, {"Mg": -0.42}]}, "ground_state": {"method": "r²SCAN", "program": "dft", "energy_above_hull_meV_per_atom": 0, "magnetic_order": "none"}, "notes_on_the_results": {"notes": ["Another cut of this face gives 0.66 J/m², as the mean of its two sides.", "The remaining notes are on the crystal's structure and ground state.", "The crystal's relaxation moved far from the starting structure."]}, "run_times": {"this_property": ["The learned potential PET-OMat, first guess at the structure, which DFT may not use (29 atoms): 7 s on 4 vCPUs (Intel Xeon).", "The learned potential PET-OMat, screening and relaxations of candidate slabs, 4 runs: from 37 s (at most 112 atoms, 1 face) to 2.1 min (at most 200 atoms, 4 faces) on 16 vCPUs (AMD EPYC), summing to 5.1 min.", "r²SCAN relaxation in a fixed cell, 2 runs (58 atoms, 16 k-points, cell with vacuum): 5 s (5 steps) and 6 s (4 steps) on one H100 GPU.", "r²SCAN relaxation in a fixed cell, 5 runs (58 atoms, cell with vacuum): from 26 s (16 k-points, 4 steps) to 89 s (12 k-points, 4 steps) on 16 vCPUs, summing to 6.0 min.", "r²SCAN single point, 6 runs: from 2.0 min (58 atoms, 36 k-points, cell with vacuum) to 5.1 min (29 atoms, 312 k-points) on 4 vCPUs, summing to 23 min.", "r²SCAN single point, 4 runs (58 atoms, cell with vacuum): from 74 s (36 k-points) to 99 s (24 k-points) on 16 vCPUs (AMD EPYC), summing to 5.5 min.", "Together these used 6.0 vCPU-hours and 11 s of an H100.", "These runs were for 7 cuts of its faces together."]}}